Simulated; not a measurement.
{"formula": "BaZnGe", "space_group": "P6_3/mmc", "property": "orbital make-up of the electronic states", "method": {"name": "r²SCAN, with Löwdin's projections of the states", "program": "our DFT code", "known_error": "In our tests on 61 crystals, our DFT code and VASP agreed within 0.05 eV on a centre and 1 point on a share nine times in ten, but another choice of orbitals often changes a share by 10 to 60% of itself, and typically moves a centre by 0.1 eV, or by 0.3 for an early metal's d and 0.7 for a metal's p."}, "notes": ["Our DFT code projects the states on free atoms' orbitals, made orthogonal by Löwdin's method, and our own script averages over energy, so counts and shares are approximate.", "A shell's centre is the mean energy of the middle 80% of its filled states, over all its element's atoms, and its marks are the means around their 10% and 90% points. Its count includes its share of the bonds, so a formally empty shell has one too.", "In our tests against measurement (in arXiv:1505.05245 and arXiv:2007.11150), r²SCAN put the d states of Zn and Cd 1.6 to 3.2 eV too high.", "Energies are from the Fermi level, and states are counted down to −17 eV. A shell may have gaps between its marks, so its centre is a mean and needn't be a level. Weight in a distant band can pull a mark far out, and the centre too.", "Densities of states are of both spins, and are converged to about 5%, except beside narrow peaks and in dips. Those at the Fermi level are averaged over about 0.1 eV, so beside a steep edge they take in its tail.", "The rest of the states lies in shells that aren't named, such as most elements' outer s, or in no orbital, as between the atoms. Most metals' empty p shells aren't projected on, so their neighbours' counts and shares take in part of that weight.", "The empty d shell of Ba is projected on for the shares, and not for the counts.", "The d shell of Ba is wide enough to take in part of the neighbours' states, so its weight at the Fermi level can be too high.", "These states are calculated without spin–orbit coupling, which would split Ba 5p.", "The remaining notes are on the crystal's structure and ground state.", "A crystal with this formula and space group has been made, but this one began from another, predicted structure, and needn't have the same arrangement of atoms."], "values": {"filled_shells": {"Ba 5p": {"electrons_per_atom": 6.0, "centre_eV": -13.83, "lower_mark_eV": -14.1, "upper_mark_eV": -13.5}, "Zn 3d": {"electrons_per_atom": 10.0, "centre_eV": -7.41, "lower_mark_eV": -7.6, "upper_mark_eV": -7.1}, "Ge 4s": {"electrons_per_atom": 1.7, "centre_eV": -8.12, "lower_mark_eV": -9.1, "upper_mark_eV": -4.4}, "Ge 4p": {"electrons_per_atom": 4.2, "centre_eV": -1.81, "lower_mark_eV": -4.9, "upper_mark_eV": -0.7}}, "states_at_the_fermi_level_per_eV_per_atom": 0.2, "mean_states_per_eV_per_atom_in_ranges_from_the_fermi_level": {"−1.5 to 0 eV": 0.6, "−0.3 to 0 eV": 0.15, "0 to 0.3 eV": 0.38, "0 to 1.5 eV": 0.42}, "shares_at_the_fermi_level_percent": {"Ba 5d": 49, "Ge 4p": 30, "Zn 3d": 1, "Ge 4s": 1, "the rest": 20}, "states_at_the_fermi_level_per_eV_per_atom_of_its_element": {"Ba 5d": 0.3, "Zn 3d": 0.005, "Ge 4s": 0.004, "Ge 4p": 0.18}}, "structure": {"cell": {"a": 4.411, "c": 19.625}, "sites": [["Ba", "2a", 0, 0, 0], ["Ba", "2b", 0, 0, 0.25], ["Zn", "4f", "1/3", "2/3", 0.1247], ["Ge", "4f", "1/3", "2/3", 0.6247]], "relaxed_in": "r²SCAN", "starting_structure": "a calculated one from the Alexandria database"}, "ground_state": {"method": "r²SCAN", "program": "our DFT code", "energy_above_hull_meV_per_atom": 0, "magnetic_order": "none"}, "notes_on_the_results": {"notes": ["Within 1.5 eV of the Fermi level the density of states, per eV and atom and averaged over about 0.1 eV, is highest (1.26) at −0.90 eV. It stays above half of that from −1.33 to −0.68 eV. Within 1.5 eV of the Fermi level it is lowest (0.13) at −0.15 eV."]}, "run_times": {"this_property": ["Our DFT code, r²SCAN single point with density of states, 2 runs (12 atoms, 243 k-points, 1,156-point k-mesh for the density of states): 16 to 44 s each on 16 vCPUs.", "Of these, the runs added for the analysis of the shells (methods run: r²SCAN) used 12 vCPU-minutes.", "Of these, the runs added for the analysis of the Fermi level (methods run: r²SCAN) used 4.3 vCPU-minutes.", "A calculation may also rest on runs that weren't added for it."]}}